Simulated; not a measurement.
{"formula": "Al2W3O12", "space_group": "Pbcn", "property": "the elastic constants, and the bulk, shear and Young's moduli", "method": {"name": "small strains, starting from the crystal as relaxed in r²SCAN+D3", "program": "our DFT code", "run_in": "r²SCAN+D3", "as_run": ["Our DFT code strained the relaxed crystal, in r²SCAN+D3."], "in_general": "The cell is strained slightly along each independent direction, its atoms are relaxed, and the elastic constants are read from the stresses, in the ground state's own method and magnetic order. The moduli are Hill's means for a dense polycrystal at 0 K. They say how a perfect crystal gives at first, and nothing of when it yields or breaks. Our DFT code, VASP or ABINIT gives the forces and stresses, and our own scripts fit the constants to them. Outside our DFT code they also relax the atoms, and they correct VASP's stress for its cutoff."}, "notes": ["Our DFT code strained the relaxed crystal, in r²SCAN+D3."], "caution": "Some of these results are doubtful; see the notes after them.", "structure": {"cell": {"a": 12.507, "b": 9.046, "c": 9.119}, "sites": [["Al", "8d", 0.1203, 0.2503, 0.0356], ["W", "4c", 0, 0.5228, 0.25], ["W", "8d", 0.1451, 0.1002, 0.3781], ["O", "8d", 0.0197, 0.1784, 0.4221], ["O", "8d", 0.0615, 0.3668, 0.8857], ["O", "8d", 0.0987, 0.408, 0.1695], ["O", "8d", 0.1399, 0.0936, 0.9041], ["O", "8d", 0.174, 0.1341, 0.1907], ["O", "8d", 0.2437, 0.1792, 0.4927]], "relaxed_in": "r²SCAN+D3", "starting_structure": "a calculated one from the Materials Project"}, "values": {"bulk_modulus_in_GPa": null, "shear_modulus_in_GPa": null, "Young's_modulus_in_GPa": null}, "notes_on_the_results": {"notes": ["Stiffness: a strain of about 1% moves atoms by up to 0.27 Å, too far for the stresses to be taken as linear in it, so there are no reliable elastic constants. The crystal is very soft along that motion, or unstable. Atoms of the site O3 move furthest, one of them roughly along [10−1], under the strain ε₃ = −1%, ε₆ = +1.5% (x along a and y in the plane of a and b).", "A linear fit to the stresses all the same gives, in GPa, C₁₁ = 84.2, C₁₂ = 12.5, C₁₃ = 5.9, C₂₂ = 142, C₂₃ = 28.9, C₃₃ = 121, C₄₄ = 52.1, C₅₅ = 35.9, C₆₆ = 24.6 (atoms relaxed under strains of about 1%, x along a and y in the plane of a and b). Hill's mean of those gives a bulk modulus of 47.2 GPa and a shear modulus of 40.6 GPa. These numbers may be far off, and don't count as results."], "on_the_method": {"caveats": ["D3's coefficients change steeply with this crystal's size, which may have given it a false cell, energy, modulus or magnetic order."]}}, "run_times": {"this_calculation": ["Our DFT code, r²SCAN+D3 relaxation in a fixed cell for the elastic constants, 6 runs (68 atoms, 24 k-points): from 59 s (5 steps) to 2.9 min (10 steps) on 16 vCPUs, summing to 11 min."]}}